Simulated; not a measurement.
{"molecule": "MnI(CO)4", "what": "The cross section and rate for the ionisation of tetracarbonyliodomanganese by electrons, with its polarisability, in the gas", "formula": "C4IMnO4", "ligands": {"CO": "carbonyl"}, "about": "Each species is calculated as one molecule in vacuum, in its lowest form found. Molecules are chosen to fill series, and some have never been made.", "series": ["The ions of MI(CO)4, in the gas", "The ions of Mn(CO)4X, in the gas", "The ions of MnI(CO)ₙ, in the gas"], "method": {"structure": "The lowest form found of the neutral, a singlet, from starts that the learned potential OrbMol-v2 proposed. It was relaxed in ωB97X-D3(BJ), in PySCF.", "cross_section": "The binary-encounter-Bethe (BEB) model of Kim and Rudd (Phys. Rev. A 50, 3954), a formula with no fitted constant, on the binding and kinetic energies of Hartree–Fock orbitals from PySCF 2.15.1. Those are in def2-TZVP. The level with the largest share (75%) of the orbital that ωB97X-D3(BJ)'s ion lacks is moved to ωB97M-V's vertical ionisation energy, as is any that lies above that, and the others keep Hartree–Fock's energies, which are often too deep. The rates depend strongly on those levels, so they're rougher than the peak. It's the total over all the ions that a collision gives, but leaves out excitation followed by autoionisation. Orbitals of like energies are listed together. Atoms beyond Ne have that basis uncontracted, and SBKJC core potentials, after Huo and Kim (Chem. Phys. Lett. 319, 576). Ionisation from those cores is left out.", "on_G₀W₀'s_levels": "The same sum, on ωB97X-D3(BJ)'s orbitals in that basis, with their binding energies from PySCF's G₀W₀ (density-fitted, by analytic continuation), and with no level moved. Each estimates a band of the photoelectron spectrum, without spin–orbit coupling, though beyond about 20 eV a real band often breaks up into satellites. Levels that DFT puts deeper than 40 eV only keep DFT's energies, and are marked so. A level's make-up is Löwdin's, in the free atoms' orbitals.", "dipole_and_polarisability": "ωB97M-V without its VV10 term, in PySCF, with all electrons in x2c-TZVPPall and diffuse functions. The polarisability is the electronic part alone, from the dipole in small static fields."}, "checks_against_measurements": ["On 1 measured peak cross section of a transition metal's compound, BEB on Hartree–Fock's levels is off by 0.30 Å² (2.0%), but that is too few to judge. BEB on G₀W₀'s levels is off by 9.7%.", "The rates, and the cross sections away from the peak, aren't checked.", "On 23 measured first photoelectron bands of transition metals' compounds (mostly closed shells), G₀W₀ is off by a mean of 0.25 eV (2.6%) and at most 0.7 eV, which passes the limit of 5% that was set beforehand. Their deeper levels aren't checked.", "On 16 measured polarisabilities (of hydrides, halides, three metallocenes and OsO4), ωB97M-V is off by a mean of 0.31 Å³ (3.6%), which passes the limit of 6% that was set beforehand, as do its trends. It had no case like this one, so this counts as unchecked."], "doubts": ["Some of these results are doubtful; see the notes after them."], "vertical_ionisation_energy_eV": {"ωB97M-V": 8.65, "PBE0-D3(BJ)": 8.56, "r²SCAN-D4": 8.6, "B2GP-PLYP-D3(BJ)": 9.35}, "Hartree–Fock_orbitals_[binding_eV,kinetic_eV,electrons]": [[9.2, 25.8, 2, "moved to the ionisation energy"], [9.6, 13.2, 2], [10.0, 36.5, 2], [12.0, 131.0, 2], [12.5, 118.1, 4], [17.4, 56.0, 6], [18.1, 54.1, 8], [18.7, 51.9, 8], [20.1, 51.7, 2], [22.6, 69.4, 6], [23.0, 38.5, 2], [23.9, 37.6, 2], [42.0, 78.0, 8], [68.1, 93.1, 6], [105.9, 50.9, 2], [310.3, 436.1, 8], [563.0, 794.4, 8]], "BEB_cross_section_Å²": {"10 eV": 0.371, "12 eV": 1.49, "15 eV": 3.2, "20 eV": 5.81, "30 eV": 11.0, "50 eV": 15.7, "70 eV": 17.2, "100 eV": 17.3, "200 eV": 14.6, "500 eV": 9.07, "1000 eV": 5.65}, "its_peak": {"eV": 86, "Å²": 17.4}, "BEB_rate_coefficient_for_Maxwellian_electrons_m³_per_s": {"kT = 2 eV": {"value": 6.8e-16, "with_the_methods'_highest_and_lowest_ionisation_energies": [5.6e-16, 7e-16]}, "kT = 3 eV": {"value": 4.4e-15, "with_the_methods'_highest_and_lowest_ionisation_energies": [3.9e-15, 4.5e-15]}, "kT = 5 eV": {"value": 2.4e-14, "with_the_methods'_highest_and_lowest_ionisation_energies": [2.2e-14, 2.5e-14]}, "kT = 10 eV": {"value": 1.2e-13, "with_the_methods'_highest_and_lowest_ionisation_energies": [1.1e-13, 1.2e-13]}}, "on_G₀W₀'s_levels": {"G₀W₀_levels_[binding_eV,kinetic_eV,electrons,make-up]": [[8.6, 43.1, 2, "80% I 5p"], [9.1, 76.3, 2, "38% Mn 3d, 36% I 5p"], [9.1, 126.4, 2, "77% Mn 3d"], [9.5, 19.3, 2, "89% I 5p"], [9.9, 101.1, 2, "60% Mn 3d"], [10.4, 72.6, 2, "46% I 5p, 43% Mn 3d"], [15.0, 54.2, 2, "34% C 2s, 31% O 2p"], [15.2, 64.3, 2, "30% O 2p, 28% C 2s"], [15.4, 65.6, 2, "28% C 2s, 24% O 2p"], [16.4, 55.3, 8, "67% O 2p, 28% C 2p"], [16.8, 52.9, 8, "58% O 2p, 34% C 2p"], [17.3, 57.2, 2, "49% O 2p, 22% C 2p"], [19.5, 71.5, 6, "54% O 2p, 20% O 2s"], [19.9, 52.7, 2, "28% C 2s, 25% O 2p"], [20.6, 13.9, 2, "80% I 5s"], [35.5, 79.1, 8, "57% O 2s"], [59.2, 93.0, 6, "98% Mn 3p", "DFT's"], [91.8, 50.7, 2, "95% Mn 3s", "DFT's"], [283.7, 435.3, 8, "99% C 1s", "DFT's"], [526.0, 793.7, 8, "100% O 1s", "DFT's"]], "BEB_cross_section_Å²": {"10 eV": 0.443, "12 eV": 1.69, "15 eV": 3.42, "20 eV": 6.88, "30 eV": 13.0, "50 eV": 18.5, "70 eV": 20.1, "100 eV": 20.2, "200 eV": 17.0, "500 eV": 10.6, "1000 eV": 6.56}, "its_peak": {"eV": 86, "Å²": 20.4}, "BEB_rate_coefficient_for_Maxwellian_electrons_m³_per_s": {"kT = 2 eV": 7.6e-16, "kT = 3 eV": 5e-15, "kT = 5 eV": 2.8e-14, "kT = 10 eV": 1.4e-13}, "agreement": "Its first level, at 8.60 eV, is 1% below ωB97M-V's vertical ionisation energy without its spin–orbit shift. Its peak is 17% above that on Hartree–Fock's levels, and its rate at kT = 3 eV is 13% above theirs."}, "in_ωB97M-V": {"dipole_moment_D": 2.28, "mean_polarisability_Å³": 18.6}, "atoms_in_ωB97X-D3(BJ)_Å": "Mn 0.000 0.000 0.000; I -1.846 -0.587 -1.619; C 1.172 -0.862 -1.193; O 1.883 -1.376 -1.906; C 1.127 1.409 0.202; O 1.821 2.305 0.300; C -1.330 0.815 1.052; O -2.126 1.307 1.687; C 0.721 -0.847 1.435; O 1.151 -1.404 2.328", "notes_on_the_results": {"doubts": ["The double hybrid lies 0.71 eV outside the other functionals' range for the vertical ionisation energy. Either side may be wrong, as where one determinant describes a species badly."]}, "run_times": ["ωB97X-D3(BJ) relaxations of a neutral species, with its vibrations, and its single points in four functionals and with spin–orbit coupling, and its ions at that structure, its Hartree–Fock orbitals and its dipole in small fields, in PySCF (10 atoms): 2,857 s on 8 vCPUs (AMD EPYC).", "ωB97X-D3(BJ) single points of a neutral and its cation, with the neutral's Hartree–Fock orbitals and G0W0 levels, in PySCF (10 atoms): 267 s on 8 vCPUs (AMD EPYC)."]}